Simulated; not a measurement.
{"formula": "Ni2AuAl", "space_group": "P4/mmm", "property": "optical response and colour of a metal", "method": {"name": "r²SCAN", "program": "dft", "known_error": "In our tests on 21 metals, its reflectance near 633 nm missed the measured one by 4 percentage points in the median, but by 19 to 28 in copper, TiN and AuAl₂, and in an earlier test by 38 in VN."}, "notes": ["The spectrum is that of independent particles, without local fields or spin–orbit coupling. The free electrons' damping isn't calculated, but taken as 0.1 eV. The transitions between bands are smeared by 0.1 eV, and their lifetimes, which would smooth peaks and dips, are left out.", "A reflectance is a flat surface's at normal incidence, and the colour is that of its mirror reflection in daylight. They and ε are means over polarisations. The film is free-standing and has that mean ε, and the sunlight is AM1.5G. The sphere is far smaller than the wavelength, and a value for a range is a mean over photon energy.", "r²SCAN puts the filled d bands of Au too high, so any transitions from them begin too low, in a true metal by some tenths of an eV.", "The lowest plasmon is taken as the first energy at which ε₁ rises through zero with an ε₂ under 2, or under 5 if that zero is sharp. The strongest peak of energy loss can lie far higher. Over 8 eV ε₁ often grazes zero, so the plasmon can be many eV wide, and another zero could have counted. Its energy hasn't been tested against measurement."], "structure": {"cell": {"a": 3.761, "c": 3.602}, "sites": [["Ni", "2e", 0, 0.5, 0.5], ["Au", "1a", 0, 0, 0], ["Al", "1c", 0.5, 0.5, 0]], "relaxed_in": "r²SCAN", "starting_structure": "a calculated one, made by putting other elements into a structure from the Materials Project or the Crystallography Open Database and relaxing it with the learned potential PET-OMat"}, "values": {"unscreened_plasma_energy_of_free_electrons_eV": 2.81, "least_unscreened_plasma_energy_over_polarisations_eV": 2.59, "polarisation_of_plasmon_and_onset": "along c", "lowest_plasmon_eV": 15.33, "interband_onset_eV": null, "reflectance_percent": {"450 nm": 55, "550 nm": 60, "633 nm": 63, "650 nm": 64}, "permittivity_at_633_nm": {"ε1": -8.9, "ε2": 22}, "interband_ε2": {"0.5 eV": 17, "0.75 eV": 38, "1 eV": 75, "1.25 eV": 67, "1.5 eV": 41, "2 eV": 21, "3 eV": 11, "5 eV": 6.4}, "plasmonic_quality_−ε1/ε2_at_633_nm": 0.4, "colour_CIELAB": {"L*": 82, "a*": 1, "b*": 5, "C*": 5}, "sunlight_absorbed_by_an_opaque_piece_percent": 37, "daylight_through_a_10_nm_film_percent": 23, "width_of_hyperbolic_range_eV": 0.0, "absorption_of_a_small_sphere_in_water_um2_per_um3": {"400 to 700 nm": 17, "700 to 1350 nm": 3.0}, "mean_interband_ε2_from_800_to_2500_nm": 52}, "ground_state": {"method": "r²SCAN", "program": "dft", "energy_above_hull_meV_per_atom": 30, "magnetic_order": "none"}, "notes_on_the_results": {"notes": ["The free electrons' plasma energy is 2.81 eV (2.6 across c and 3.2 along c). The plasmon is given for light polarised along c, where the crystal conducts best. That polarisation's ε₁ first rises through zero at 0.39 eV, but with an ε₂ of 30 that is too damped to count as a plasmon. The lowest zero that is sharp, or has little loss, is the plasmon at 15.33 eV.", "Up to 8 eV, the mean ε₂ of the transitions between bands has local peaks of 76 at 1.1 eV, 13 at 3.9 eV and 8.3 at 5.4 eV. For light polarised along c, the ε₂ of the transitions between bands is already over 1 at 0.3 eV, the lowest energy that is looked at, so no onset is given. A clear window, in which it stays under 1 just above the plasmon, is looked for only where the plasmon lies under 5 eV.", "At 633 nm, by axis, ε is −4.6 + 20i across c and −17 + 26i along c. Depending on the polarisation, it reflects 59% across c and 72% along c, a contrast of 13 points.", "Between 0.5 and 5 eV, a small sphere of it in water absorbs with its most prominent peak at 4.76 eV, where its cross-section for each volume is 69 μm² per μm³ and ε is −1.8 + 6.2i for the polarisation that absorbs most. The sphere's plasmon needs ε₁ near −3.5 and a small ε₂.", "From 4.87 eV to 5.35 eV, ε₁ is negative for one polarisation and positive for another, and that is the widest of several such stretches. But to count as hyperbolic it has to be larger in size than ε₂ in both, and no such range is 0.05 eV wide. Within that stretch it comes nearest at 4.99 eV, where ε is 1.2 + 6.6i across c and −1.1 + 6.0i along c."]}, "run_times": {"this_property": ["r²SCAN single point with independent-particle optics (4 atoms, 1,134 k-points, 567-point k-mesh for the optics, 58 bands, k·p interpolation between the k-points): 63 s on 4 vCPUs (AMD EPYC)."]}}